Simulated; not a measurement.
{"formula": "La12Ni6Sn", "space_group": "Im-3", "property": "optical response and colour of a metal", "method": {"name": "r²SCAN", "program": "dft", "known_error": "In our tests on 21 metals, its reflectance near 633 nm missed the measured one by 4 percentage points in the median, but by 19 to 28 in copper, TiN and AuAl₂, and in an earlier test by 38 in VN."}, "notes": ["The spectrum is that of independent particles, without local fields or spin–orbit coupling. The free electrons' damping isn't calculated, but taken as 0.1 eV. The transitions between bands are smeared by 0.1 eV, and their lifetimes, which would smooth peaks and dips, are left out.", "A reflectance is a flat surface's at normal incidence, and the colour is that of its mirror reflection in daylight. They and ε are means over polarisations. The film is free-standing and has that mean ε, and the sunlight is AM1.5G. The sphere is far smaller than the wavelength, and a value for a range is a mean over photon energy.", "r²SCAN misplaces the f levels of La, so the transitions from or to them are unreliable.", "The lowest plasmon is taken as the first energy at which ε₁ rises through zero with an ε₂ under 2, or under 5 if that zero is sharp. The strongest peak of energy loss can lie far higher. Over 8 eV ε₁ often grazes zero, so the plasmon can be many eV wide, and another zero could have counted. Its energy hasn't been tested against measurement."], "values": {"unscreened_plasma_energy_of_free_electrons_eV": 2.05, "lowest_plasmon_eV": 10.91, "interband_onset_eV": null, "reflectance_percent": {"450 nm": 52, "550 nm": 55, "633 nm": 56, "650 nm": 56}, "permittivity_at_633_nm": {"ε1": -3.5, "ε2": 17}, "interband_ε2": {"0.5 eV": 74, "0.75 eV": 56, "1 eV": 47, "1.25 eV": 35, "1.5 eV": 25, "2 eV": 17, "3 eV": 13, "5 eV": 5.8}, "plasmonic_quality_−ε1/ε2_at_633_nm": 0.21, "colour_CIELAB": {"L*": 79, "a*": 0, "b*": 3, "C*": 3}, "sunlight_absorbed_by_an_opaque_piece_percent": 39, "daylight_through_a_10_nm_film_percent": 27, "absorption_of_a_small_sphere_in_water_um2_per_um3": {"400 to 700 nm": 18, "700 to 1350 nm": 5.0}, "mean_interband_ε2_from_800_to_2500_nm": 46}, "structure": {"cell": {"a": 10.232}, "sites": [["La", "24g", 0, 0.1811, 0.3121], ["Ni", "12e", 0.1249, 0, 0.5], ["Sn", "2a", 0, 0, 0]], "relaxed_in": "r²SCAN", "starting_structure": "a calculated one from the Alexandria database"}, "ground_state": {"method": "r²SCAN", "program": "dft", "energy_above_hull_meV_per_atom": 0, "magnetic_order": "none"}, "notes_on_the_results": {"notes": ["With the transitions between bands, the lowest plasmon lies at 10.91 eV, where the mean ε₁ rises through zero and ε₂, with the free electrons' part, is 0.74.", "The mean ε₂ of the transitions between bands is already over 1 at 0.3 eV, the lowest energy that is looked at, so no onset is given. A clear window, in which it stays under 1 just above the plasmon, is looked for only where the plasmon lies under 5 eV.", "The absorption of a small sphere of it in water has no strong, clear peak between 0.5 and 5 eV, but rises to 89 μm² per μm³ by 5 eV. The sphere's plasmon needs ε₁ near −3.5 and a small ε₂."]}, "run_times": {"this_property": ["r²SCAN single point with independent-particle optics (19 atoms, 5×5×5 k-mesh, 448 bands, k·p interpolation between the k-points): 3.0 min on 4 vCPUs (AMD EPYC)."]}}